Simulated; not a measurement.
{"material": "amorphous Zr₀.₉Be₀.₁O₁.₉ on GaN", "family": "amorphous insulators on GaN and silicon carbide", "design": {"channel": "GaN", "host": "Zr", "guest": "Be", "share": 0.1, "nitrogen": 0}, "what": "one periodic stack of amorphous Zr₀.₉Be₀.₁O₁.₉ and GaN(0001), with two interfaces", "formula": "Be4Ga120Zr33H18N120O79", "method": "Quenched from the melt with the learned potential PET-MAD, and partly relaxed in r²SCAN with the channel's inner planes held. The barriers use this stack's line-up, HSE06 edges for the channel, and dielectric-dependent PBE0 edges for the vibrating glass. The channel is two mirrored halves, whose backs are capped with hydrogen and face each other across a gap.", "check_against_measurements": {"summary": "Barriers for holes were compared with 18 photoemission values from three groups, mostly of simple oxides on GaN. A change of insulator within one group's values was 0.63 eV off, against 1.03 eV for predicting no change, but among the metal oxides alone it was hardly better than predicting no change. Barriers for electrons failed the same check (1.6 eV off, no better than no change), and oxynitrides, the interface's own dipole and the other properties are unchecked.", "properties": {"barrier for holes": {"bar": "missed, with an error in a change of 0.63 eV, where 0.5 was allowed and predicting no change gives 1.03", "least_change_taken_as_resolved": "0.65 eV"}}, "failed": {"barrier for electrons": "an error in a change of 1.63 eV, against a bar of 0.50 and 1.60 for predicting no change"}}, "known_limit": "Against 12 measured cases on GaN and SiC, ten of this method's conduction edges were within about 0.8 eV, as often high as low. MgO's was about 3 eV too low, and that of an oxide of Al and Ti 1.5 eV too high. So a change in the barrier for electrons between insulators was no better than predicting none.", "caveats": ["By our own rule, a cell is partly crystallised if its cations' strongest Bragg peak is over half a perfect crystal's. Glassy ones have 0.15 to 0.4 of it, and some lie between.", "The hybrid's gaps of these glasses can miss those of real films by about 2 eV either way. Silica's is 9.9 eV against a measured 8.9 (Afanas'ev and Stesmans, 2000), and MgO's barriers on GaN are 2.3 eV for holes and 0.1 for electrons, against a measured 1.2 and 2.8 (Supardan and colleagues, 2019)."], "against_photoemission": "This very pair wasn't compared. In the check's ZrO₂ on GaN, the insulator's conduction edge over the channel's valence edge is 0.32 eV below one group's measured value, and the barrier for holes is 0.75 eV above one group's measured value. This design may miss by another amount.", "quench_ps": 13.8, "partly_crystallised": false, "strongest_bragg_peak_of_the_cations": 0.276, "barriers_ev": {"electrons": 1.485, "holes": 0.966}, "r2scan_gap_at_one_k_point_ev": 2.417, "largest_force_left_ev_angstrom": 0.103, "structure_from_learned_potential": {"lattice_angstrom": [[9.567, 5.524, 0.0], [-9.567, 5.524, 0.0], [0.0, 0.0, 44.279]], "sites_fractional": [["Ga", 0.9971, 0.4999, 0.6349], ["Ga", 0.1652, 0.8272, 0.636], ["Ga", 0.004, 0.9986, 0.6316], ["Ga", 0.17, 0.3362, 0.6339], ["Ga", 0.3406, 0.6665, 0.6356], ["Ga", 0.3344, 0.1623, 0.6327], ["Ga", 0.4987, 0.4976, 0.6357], ["Ga", 0.6701, 0.8346, 0.6328], ["Ga", 0.5011, 0.9967, 0.6311], ["Ga", 0.6686, 0.3292, 0.632], ["Ga", 0.8282, 0.6614, 0.6345], ["Ga", 0.8346, 0.1616, 0.6335], ["N", 0.1691, 0.663, 0.6216], ["N", 0.3302, 0.9925, 0.6188], ["N", 0.1704, 0.1687, 0.6194], ["N", 0.3351, 0.5005, 0.6191], ["N", 0.5016, 0.8309, 0.6184], ["N", 0.5009, 0.3314, 0.6197], ["N", 0.6643, 0.6645, 0.6197], ["N", 0.838, 0.9992, 0.6181], ["N", 0.6698, 0.1633, 0.6183], ["N", 0.8335, 0.4981, 0.6188], ["N", 0.999, 0.827, 0.6199], ["N", 0.9993, 0.3336, 0.6201], ["Ga", 0.1674, 0.6662, 0.5762], ["Ga", 0.3322, 0.9985, 0.5749], ["Ga", 0.1674, 0.1677, 0.575], ["Ga", 0.334, 0.5006, 0.5755], ["Ga", 0.4999, 0.8322, 0.5748], ["Ga", 0.5001, 0.3339, 0.5754], ["Ga", 0.6661, 0.6661, 0.5756], ["Ga", 0.8337, 1.0, 0.5745], ["Ga", 0.6676, 0.1663, 0.5745], ["Ga", 0.8339, 0.5001, 0.575], ["Ga", 0.9999, 0.8317, 0.5754], ["Ga", 0.0, 0.3337, 0.5756], ["N", 0.0, 0.5, 0.5605], ["N", 0.1667, 0.8333, 0.5605], ["N", 0.0, 0.0, 0.5605], ["N", 0.1667, 0.3333, 0.5605], ["N", 0.3333, 0.6667, 0.5605], ["N", 0.3333, 0.1667, 0.5605], ["N", 0.5, 0.5, 0.5605], ["N", 0.6667, 0.8333, 0.5605], ["N", 0.5, 0.0, 0.5605], ["N", 0.6667, 0.3333, 0.5605], ["N", 0.8333, 0.6667, 0.5605], ["N", 0.8333, 0.1667, 0.5605], ["Ga", 0.0, 0.5, 0.5163], ["Ga", 0.1667, 0.8333, 0.5163], ["Ga", 0.0, 0.0, 0.5163], ["Ga", 0.1667, 0.3333, 0.5163], ["Ga", 0.3333, 0.6667, 0.5163], ["Ga", 0.3333, 0.1667, 0.5163], ["Ga", 0.5, 0.5, 0.5163], ["Ga", 0.6667, 0.8333, 0.5163], ["Ga", 0.5, 0.0, 0.5163], ["Ga", 0.6667, 0.3333, 0.5163], ["Ga", 0.8333, 0.6667, 0.5163], ["Ga", 0.8333, 0.1667, 0.5163], ["N", 0.1667, 0.6667, 0.5019], ["N", 0.3333, 1.0, 0.5019], ["N", 0.1667, 0.1667, 0.5019], ["N", 0.3333, 0.5, 0.5019], ["N", 0.5, 0.8333, 0.5019], ["N", 0.5, 0.3333, 0.5019], ["N", 0.6667, 0.6667, 0.5019], ["N", 0.8333, 1.0, 0.5019], ["N", 0.6667, 0.1667, 0.5019], ["N", 0.8333, 0.5, 0.5019], ["N", 0.0, 0.8333, 0.5019], ["N", 1.0, 0.3333, 0.5019], ["Ga", 0.1667, 0.6667, 0.4577], ["Ga", 0.3333, 1.0, 0.4577], ["Ga", 0.1667, 0.1667, 0.4577], ["Ga", 0.3333, 0.5, 0.4577], ["Ga", 0.5, 0.8333, 0.4577], ["Ga", 0.5, 0.3333, 0.4577], ["Ga", 0.6667, 0.6667, 0.4577], ["Ga", 0.8333, 1.0, 0.4577], ["Ga", 0.6667, 0.1667, 0.4577], ["Ga", 0.8333, 0.5, 0.4577], ["Ga", 0.0, 0.8333, 0.4577], ["Ga", 1.0, 0.3333, 0.4577], ["N", 0.0, 0.5, 0.4432], ["N", 0.1667, 0.8333, 0.4432], ["N", 0.0, 0.0, 0.4432], ["N", 0.1667, 0.3333, 0.4432], ["N", 0.3333, 0.6667, 0.4432], ["N", 0.3333, 0.1667, 0.4432], ["N", 0.5, 0.5, 0.4432], ["N", 0.6667, 0.8333, 0.4432], ["N", 0.5, 0.0, 0.4432], ["N", 0.6667, 0.3333, 0.4432], ["N", 0.8333, 0.6667, 0.4432], ["N", 0.8333, 0.1667, 0.4432], ["Ga", 0.0, 0.5, 0.399], ["Ga", 0.1667, 0.8333, 0.399], ["Ga", 0.0, 0.0, 0.399], ["Ga", 0.1667, 0.3333, 0.399], ["Ga", 0.3333, 0.6667, 0.399], ["Ga", 0.3333, 0.1667, 0.399], ["Ga", 0.5, 0.5, 0.399], ["Ga", 0.6667, 0.8333, 0.399], ["Ga", 0.5, 0.0, 0.399], ["Ga", 0.6667, 0.3333, 0.399], ["Ga", 0.8333, 0.6667, 0.399], ["Ga", 0.8333, 0.1667, 0.399], ["N", 0.1667, 0.6667, 0.3846], ["N", 0.3333, 1.0, 0.3846], ["N", 0.1667, 0.1667, 0.3846], ["N", 0.3333, 0.5, 0.3846], ["N", 0.5, 0.8333, 0.3846], ["N", 0.5, 0.3333, 0.3846], ["N", 0.6667, 0.6667, 0.3846], ["N", 0.8333, 1.0, 0.3846], ["N", 0.6667, 0.1667, 0.3846], ["N", 0.8333, 0.5, 0.3846], ["N", 0.0, 0.8333, 0.3846], ["N", 1.0, 0.3333, 0.3846], ["H", 0.3333, 1.0, 0.3615], ["H", 0.1667, 0.1667, 0.3615], ["H", 0.3333, 0.5, 0.3615], ["H", 0.5, 0.8333, 0.3615], ["H", 0.6667, 0.6667, 0.3615], ["H", 0.6667, 0.1667, 0.3615], ["H", 0.8333, 0.5, 0.3615], ["H", 0.0, 0.8333, 0.3615], ["H", 1.0, 0.3333, 0.3615], ["Ga", 0.0023, 0.5016, 0.9974], ["Ga", 0.1649, 0.8307, 0.9998], ["Ga", 0.006, 0.0041, 0.0038], ["Ga", 0.1647, 0.3331, 0.9985], ["Ga", 0.3425, 0.6748, 0.9967], ["Ga", 0.3355, 0.1713, 0.0008], ["Ga", 0.5017, 0.5031, 0.0025], ["Ga", 0.6807, 0.8382, 0.9996], ["Ga", 0.501, 0.0025, 0.0008], ["Ga", 0.6664, 0.3333, 0.0013], ["Ga", 0.8389, 0.6707, 0.9995], ["Ga", 0.8335, 0.1715, 0.9993], ["N", 0.1722, 0.6662, 0.0132], ["N", 0.3319, 0.0004, 0.0138], ["N", 0.1711, 0.1735, 0.0155], ["N", 0.3318, 0.5034, 0.0127], ["N", 0.5089, 0.8372, 0.0131], ["N", 0.5016, 0.3364, 0.0157], ["N", 0.6717, 0.6686, 0.015], ["N", 0.8379, 0.0078, 0.0145], ["N", 0.6668, 0.1669, 0.0151], ["N", 0.8358, 0.5013, 0.0134], ["N", 0.0038, 0.8346, 0.0161], ["N", 0.0002, 0.3364, 0.0137], ["Ga", 0.1675, 0.6659, 0.0577], ["Ga", 0.3325, 0.9998, 0.0584], ["Ga", 0.1678, 0.1685, 0.0591], ["Ga", 0.3321, 0.5007, 0.0579], ["Ga", 0.5009, 0.8331, 0.0579], ["Ga", 0.5002, 0.3335, 0.0593], ["Ga", 0.6682, 0.6674, 0.0589], ["Ga", 0.8333, 0.0013, 0.0588], ["Ga", 0.667, 0.1665, 0.0589], ["Ga", 0.8344, 0.5006, 0.058], ["Ga", 0.0006, 0.8327, 0.0593], ["Ga", 0.0, 0.334, 0.0579], ["N", 0.0, 0.5, 0.0731], ["N", 0.1667, 0.8333, 0.0731], ["N", 0.0, 0.0, 0.0731], ["N", 0.1667, 0.3333, 0.0731], ["N", 0.3333, 0.6667, 0.0731], ["N", 0.3333, 0.1667, 0.0731], ["N", 0.5, 0.5, 0.0731], ["N", 0.6667, 0.8333, 0.0731], ["N", 0.5, 0.0, 0.0731], ["N", 0.6667, 0.3333, 0.0731], ["N", 0.8333, 0.6667, 0.0731], ["N", 0.8333, 0.1667, 0.0731], ["Ga", 0.0, 0.5, 0.1173], ["Ga", 0.1667, 0.8333, 0.1173], ["Ga", 0.0, 0.0, 0.1173], ["Ga", 0.1667, 0.3333, 0.1173], ["Ga", 0.3333, 0.6667, 0.1173], ["Ga", 0.3333, 0.1667, 0.1173], ["Ga", 0.5, 0.5, 0.1173], ["Ga", 0.6667, 0.8333, 0.1173], ["Ga", 0.5, 0.0, 0.1173], ["Ga", 0.6667, 0.3333, 0.1173], ["Ga", 0.8333, 0.6667, 0.1173], ["Ga", 0.8333, 0.1667, 0.1173], ["N", 0.1667, 0.6667, 0.1318], ["N", 0.3333, 1.0, 0.1318], ["N", 0.1667, 0.1667, 0.1318], ["N", 0.3333, 0.5, 0.1318], ["N", 0.5, 0.8333, 0.1318], ["N", 0.5, 0.3333, 0.1318], ["N", 0.6667, 0.6667, 0.1318], ["N", 0.8333, 1.0, 0.1318], ["N", 0.6667, 0.1667, 0.1318], ["N", 0.8333, 0.5, 0.1318], ["N", 0.0, 0.8333, 0.1318], ["N", 1.0, 0.3333, 0.1318], ["Ga", 0.1667, 0.6667, 0.176], ["Ga", 0.3333, 1.0, 0.176], ["Ga", 0.1667, 0.1667, 0.176], ["Ga", 0.3333, 0.5, 0.176], ["Ga", 0.5, 0.8333, 0.176], ["Ga", 0.5, 0.3333, 0.176], ["Ga", 0.6667, 0.6667, 0.176], ["Ga", 0.8333, 1.0, 0.176], ["Ga", 0.6667, 0.1667, 0.176], ["Ga", 0.8333, 0.5, 0.176], ["Ga", 0.0, 0.8333, 0.176], ["Ga", 1.0, 0.3333, 0.176], ["N", 0.0, 0.5, 0.1904], ["N", 0.1667, 0.8333, 0.1904], ["N", 0.0, 0.0, 0.1904], ["N", 0.1667, 0.3333, 0.1904], ["N", 0.3333, 0.6667, 0.1904], ["N", 0.3333, 0.1667, 0.1904], ["N", 0.5, 0.5, 0.1904], ["N", 0.6667, 0.8333, 0.1904], ["N", 0.5, 0.0, 0.1904], ["N", 0.6667, 0.3333, 0.1904], ["N", 0.8333, 0.6667, 0.1904], ["N", 0.8333, 0.1667, 0.1904], ["Ga", 0.0, 0.5, 0.2346], ["Ga", 0.1667, 0.8333, 0.2346], ["Ga", 0.0, 0.0, 0.2346], ["Ga", 0.1667, 0.3333, 0.2346], ["Ga", 0.3333, 0.6667, 0.2346], ["Ga", 0.3333, 0.1667, 0.2346], ["Ga", 0.5, 0.5, 0.2346], ["Ga", 0.6667, 0.8333, 0.2346], ["Ga", 0.5, 0.0, 0.2346], ["Ga", 0.6667, 0.3333, 0.2346], ["Ga", 0.8333, 0.6667, 0.2346], ["Ga", 0.8333, 0.1667, 0.2346], ["N", 0.1667, 0.6667, 0.2491], ["N", 0.3333, 1.0, 0.2491], ["N", 0.1667, 0.1667, 0.2491], ["N", 0.3333, 0.5, 0.2491], ["N", 0.5, 0.8333, 0.2491], ["N", 0.5, 0.3333, 0.2491], ["N", 0.6667, 0.6667, 0.2491], ["N", 0.8333, 1.0, 0.2491], ["N", 0.6667, 0.1667, 0.2491], ["N", 0.8333, 0.5, 0.2491], ["N", 0.0, 0.8333, 0.2491], ["N", 1.0, 0.3333, 0.2491], ["H", 0.3333, 1.0, 0.2721], ["H", 0.1667, 0.1667, 0.2721], ["H", 0.3333, 0.5, 0.2721], ["H", 0.5, 0.8333, 0.2721], ["H", 0.6667, 0.6667, 0.2721], ["H", 0.6667, 0.1667, 0.2721], ["H", 0.8333, 0.5, 0.2721], ["H", 0.0, 0.8333, 0.2721], ["H", 1.0, 0.3333, 0.2721], ["Zr", 0.7873, 0.2626, 0.8605], ["O", 0.7885, 0.1498, 0.8994], ["O", 0.6999, 0.8835, 0.7283], ["O", 0.4669, 0.4829, 0.6761], ["Zr", 0.781, 0.5358, 0.8872], ["Zr", 0.5639, 0.2854, 0.8185], ["O", 0.9772, 0.6724, 0.909], ["O", 0.6271, 0.3028, 0.9604], ["Zr", 0.873, 0.0095, 0.8823], ["O", 0.2698, 0.3244, 0.7313], ["O", 0.727, 0.8288, 0.9589], ["O", 0.3702, 0.2385, 0.8362], ["O", 0.497, 0.0024, 0.7292], ["O", 0.2259, 0.4482, 0.7834], ["Be", 0.8588, 0.6386, 0.8306], ["O", 0.8864, 0.1554, 0.8439], ["O", 0.5341, 0.4268, 0.793], ["O", 0.4294, 0.7158, 0.7371], ["O", 0.3317, 0.1236, 0.6739], ["Zr", 0.4204, 0.9327, 0.8567], ["O", 0.3316, 0.2976, 0.9074], ["O", 0.0488, 0.1936, 0.9035], ["O", 0.0189, 0.0677, 0.7932], ["O", 0.3941, 0.7216, 0.9538], ["Zr", 0.0867, 0.5768, 0.8693], ["O", 0.1708, 0.5096, 0.7191], ["O", 0.7472, 0.6464, 0.8531], ["Zr", 0.7787, 0.4795, 0.7031], ["O", 0.5122, 0.0015, 0.6728], ["Zr", 0.6055, 0.7379, 0.7639], ["Zr", 0.3273, 0.8543, 0.9309], ["O", 0.2411, 0.7754, 0.8885], ["O", 0.447, 0.4992, 0.8527], ["O", 0.2443, 0.9511, 0.8479], ["O", 0.268, 0.2367, 0.7852], ["O", 0.0179, 0.9967, 0.6736], ["Zr", 0.097, 0.6421, 0.7219], ["O", 0.2263, 0.9902, 0.9149], ["O", 0.1478, 0.4714, 0.8993], ["O", 0.503, 0.5134, 0.9604], ["O", 0.3345, 0.1156, 0.7298], ["O", 0.7224, 0.4055, 0.8491], ["Zr", 0.5077, 0.3592, 0.9338], ["Zr", 0.0009, 0.3364, 0.6994], ["Be", 0.8901, 0.8505, 0.9473], ["O", 0.6898, 0.8735, 0.6736], ["O", 0.1708, 0.3264, 0.8402], ["Be", 0.996, 0.6631, 0.9449], ["O", 0.0427, 0.0016, 0.8574], ["O", 0.7284, 0.3184, 0.7915], ["O", 0.1244, 0.3047, 0.9571], ["O", 0.2241, 0.6187, 0.8359], ["O", 0.8162, 0.1955, 0.9572], ["O", 0.9956, 0.939, 0.73], ["Zr", 0.1612, 0.9757, 0.7022], ["O", 0.1588, 0.9311, 0.7881], ["Zr", 0.992, 0.3326, 0.9296], ["Zr", 0.5562, 0.6885, 0.9331], ["Zr", 0.5279, 0.8596, 0.7024], ["O", 0.6363, 0.5541, 0.9118], ["Zr", 0.9729, 0.7951, 0.7672], ["O", 0.9955, 0.5048, 0.9548], ["O", 0.969, 0.1777, 0.7287], ["O", 0.967, 0.4941, 0.6788], ["O", 0.9534, 0.9148, 0.9111], ["O", 0.1498, 0.8119, 0.6785], ["O", 0.0146, 0.9944, 0.9628], ["O", 0.4279, 0.6127, 0.8977], ["O", 0.167, 0.3645, 0.675], ["Zr", 0.4403, 0.3245, 0.7522], ["Zr", 0.5013, 0.1517, 0.6994], ["O", 0.8845, 0.7048, 0.959], ["Zr", 0.1079, 0.2493, 0.7655], ["Zr", 0.8703, 0.9952, 0.7027], ["Zr", 0.354, 0.9747, 0.7647], ["O", 0.3757, 0.8705, 0.7986], ["O", 0.7893, 0.6149, 0.6745], ["Zr", 0.1859, 0.0732, 0.8218], ["O", 0.6685, 0.3059, 0.6737], ["O", 0.8975, 0.6204, 0.7974], ["Zr", 0.6399, 0.1541, 0.93], ["O", 0.4903, 0.9923, 0.9014], ["O", 0.9598, 0.2683, 0.791], ["O", 0.5837, 0.1259, 0.8436], ["O", 0.6845, 0.8324, 0.8991], ["O", 0.1597, 0.7891, 0.9583], ["O", 0.5995, 0.3343, 0.7262], ["O", 0.3323, 0.202, 0.9596], ["Zr", 0.3607, 0.4214, 0.8124], ["O", 0.1214, 0.6268, 0.7684], ["O", 0.9098, 0.4166, 0.734], ["Zr", 0.591, 0.7092, 0.8616], ["Zr", 0.3615, 0.514, 0.708], ["O", 0.8048, 0.8043, 0.7808], ["Zr", 0.2923, 0.6627, 0.7948], ["Zr", 0.0883, 0.8657, 0.8829], ["O", 0.7687, 0.8914, 0.8441], ["Zr", 0.8204, 0.0043, 0.8064], ["O", 0.8623, 0.158, 0.6755], ["O", 0.1857, 0.8469, 0.7351], ["O", 0.5212, 0.5385, 0.7396], ["Zr", 0.9186, 0.4391, 0.7836], ["O", 0.6495, 0.9242, 0.7845], ["O", 0.6211, 0.3002, 0.9045], ["Be", 0.0175, 0.2987, 0.8278], ["O", 0.4875, 0.0083, 0.9585], ["O", 0.4705, 0.6408, 0.7999], ["O", 0.9675, 0.4119, 0.8356], ["O", 0.4549, 0.1616, 0.7821], ["Zr", 0.2776, 0.4095, 0.8813], ["O", 0.8958, 0.4187, 0.8924], ["O", 0.9156, 0.6496, 0.7318], ["Zr", 0.1537, 0.1199, 0.9313], ["O", 0.9813, 0.6741, 0.854], ["O", 0.4951, 0.8123, 0.8495], ["O", 0.3817, 0.6894, 0.6774]]}, "structure_after_r2scan": {"lattice_angstrom": [[9.567, 5.524, 0.0], [-9.567, 5.524, 0.0], [0.0, 0.0, 44.279]], "sites_fractional": [["Ga", 0.9963, 0.5003, 0.6351], ["Ga", 0.1646, 0.8278, 0.6357], ["Ga", 0.0028, 0.9985, 0.6318], ["Ga", 0.1689, 0.3367, 0.6341], ["Ga", 0.3392, 0.6665, 0.6357], ["Ga", 0.3333, 0.1622, 0.6328], ["Ga", 0.4976, 0.4976, 0.6358], ["Ga", 0.6689, 0.8349, 0.633], ["Ga", 0.5001, 0.997, 0.6313], ["Ga", 0.6676, 0.3289, 0.6323], ["Ga", 0.8272, 0.6614, 0.6346], ["Ga", 0.8339, 0.1617, 0.6335], ["N", 0.1681, 0.6631, 0.6215], ["N", 0.3298, 0.9932, 0.6187], ["N", 0.1693, 0.1689, 0.6195], ["N", 0.3343, 0.5009, 0.6192], ["N", 0.5006, 0.831, 0.6186], ["N", 0.5003, 0.3313, 0.6199], ["N", 0.6635, 0.6648, 0.6198], ["N", 0.8371, 0.9992, 0.6182], ["N", 0.6691, 0.1632, 0.6184], ["N", 0.8325, 0.498, 0.619], ["N", 0.9981, 0.8273, 0.6199], ["N", 0.9985, 0.3341, 0.6201], ["Ga", 0.1673, 0.6662, 0.5762], ["Ga", 0.3323, 0.9985, 0.5749], ["Ga", 0.1673, 0.1678, 0.5751], ["Ga", 0.3339, 0.5007, 0.5755], ["Ga", 0.4997, 0.8323, 0.5749], ["Ga", 0.5, 0.3338, 0.5755], ["Ga", 0.6659, 0.6661, 0.5757], ["Ga", 0.8336, 1.0, 0.5746], ["Ga", 0.6675, 0.1664, 0.5746], ["Ga", 0.8338, 0.5002, 0.5751], ["Ga", 0.9997, 0.8318, 0.5755], ["Ga", 0.9999, 0.3339, 0.5757], ["N", 0.0, 0.5, 0.5605], ["N", 0.1667, 0.8333, 0.5605], ["N", 0.0, 0.0, 0.5605], ["N", 0.1667, 0.3333, 0.5605], ["N", 0.3333, 0.6667, 0.5605], ["N", 0.3333, 0.1667, 0.5605], ["N", 0.5, 0.5, 0.5605], ["N", 0.6667, 0.8333, 0.5605], ["N", 0.5, 0.0, 0.5605], ["N", 0.6667, 0.3333, 0.5605], ["N", 0.8333, 0.6667, 0.5605], ["N", 0.8333, 0.1667, 0.5605], ["Ga", 0.0, 0.5, 0.5163], ["Ga", 0.1667, 0.8333, 0.5163], ["Ga", 0.0, 0.0, 0.5163], ["Ga", 0.1667, 0.3333, 0.5163], ["Ga", 0.3333, 0.6667, 0.5163], ["Ga", 0.3333, 0.1667, 0.5163], ["Ga", 0.5, 0.5, 0.5163], ["Ga", 0.6667, 0.8333, 0.5163], ["Ga", 0.5, 0.0, 0.5163], ["Ga", 0.6667, 0.3333, 0.5163], ["Ga", 0.8333, 0.6667, 0.5163], ["Ga", 0.8333, 0.1667, 0.5163], ["N", 0.1667, 0.6667, 0.5019], ["N", 0.3333, 1.0, 0.5019], ["N", 0.1667, 0.1667, 0.5019], ["N", 0.3333, 0.5, 0.5019], ["N", 0.5, 0.8333, 0.5019], ["N", 0.5, 0.3333, 0.5019], ["N", 0.6667, 0.6667, 0.5019], ["N", 0.8333, 1.0, 0.5019], ["N", 0.6667, 0.1667, 0.5019], ["N", 0.8333, 0.5, 0.5019], ["N", 0.0, 0.8333, 0.5019], ["N", 1.0, 0.3333, 0.5019], ["Ga", 0.1667, 0.6667, 0.4577], ["Ga", 0.3333, 1.0, 0.4577], ["Ga", 0.1667, 0.1667, 0.4577], ["Ga", 0.3333, 0.5, 0.4577], ["Ga", 0.5, 0.8333, 0.4577], ["Ga", 0.5, 0.3333, 0.4577], ["Ga", 0.6667, 0.6667, 0.4577], ["Ga", 0.8333, 1.0, 0.4577], ["Ga", 0.6667, 0.1667, 0.4577], ["Ga", 0.8333, 0.5, 0.4577], ["Ga", 0.0, 0.8333, 0.4577], ["Ga", 1.0, 0.3333, 0.4577], ["N", 0.0, 0.5, 0.4432], ["N", 0.1667, 0.8333, 0.4432], ["N", 0.0, 0.0, 0.4432], ["N", 0.1667, 0.3333, 0.4432], ["N", 0.3333, 0.6667, 0.4432], ["N", 0.3333, 0.1667, 0.4432], ["N", 0.5, 0.5, 0.4432], ["N", 0.6667, 0.8333, 0.4432], ["N", 0.5, 0.0, 0.4432], ["N", 0.6667, 0.3333, 0.4432], ["N", 0.8333, 0.6667, 0.4432], ["N", 0.8333, 0.1667, 0.4432], ["Ga", 0.0, 0.5, 0.399], ["Ga", 0.1667, 0.8333, 0.399], ["Ga", 0.0, 0.0, 0.399], ["Ga", 0.1667, 0.3333, 0.399], ["Ga", 0.3333, 0.6667, 0.399], ["Ga", 0.3333, 0.1667, 0.399], ["Ga", 0.5, 0.5, 0.399], ["Ga", 0.6667, 0.8333, 0.399], ["Ga", 0.5, 0.0, 0.399], ["Ga", 0.6667, 0.3333, 0.399], ["Ga", 0.8333, 0.6667, 0.399], ["Ga", 0.8333, 0.1667, 0.399], ["N", 0.1667, 0.6667, 0.3846], ["N", 0.3333, 1.0, 0.3846], ["N", 0.1667, 0.1667, 0.3846], ["N", 0.3333, 0.5, 0.3846], ["N", 0.5, 0.8333, 0.3846], ["N", 0.5, 0.3333, 0.3846], ["N", 0.6667, 0.6667, 0.3846], ["N", 0.8333, 1.0, 0.3846], ["N", 0.6667, 0.1667, 0.3846], ["N", 0.8333, 0.5, 0.3846], ["N", 0.0, 0.8333, 0.3846], ["N", 1.0, 0.3333, 0.3846], ["H", 0.3333, 1.0, 0.3615], ["H", 0.1667, 0.1667, 0.3615], ["H", 0.3333, 0.5, 0.3615], ["H", 0.5, 0.8333, 0.3615], ["H", 0.6667, 0.6667, 0.3615], ["H", 0.6667, 0.1667, 0.3615], ["H", 0.8333, 0.5, 0.3615], ["H", 0.0, 0.8333, 0.3615], ["H", 1.0, 0.3333, 0.3615], ["Ga", 0.9998, 0.5018, 0.9975], ["Ga", 0.163, 0.8307, 0.9996], ["Ga", 0.0032, 0.0034, 0.0035], ["Ga", 0.1622, 0.3332, 0.9986], ["Ga", 0.3397, 0.6738, 0.9967], ["Ga", 0.3325, 0.1708, 0.0005], ["Ga", 0.4995, 0.5025, 0.0023], ["Ga", 0.6774, 0.8375, 0.9993], ["Ga", 0.4986, 0.0017, 0.0005], ["Ga", 0.6629, 0.3322, 0.0008], ["Ga", 0.8363, 0.6706, 0.9994], ["Ga", 0.8306, 0.1712, 0.9988], ["N", 0.1701, 0.6663, 0.0132], ["N", 0.33, 0.0004, 0.0136], ["N", 0.1683, 0.1729, 0.0154], ["N", 0.3298, 0.5031, 0.0129], ["N", 0.5063, 0.8366, 0.0131], ["N", 0.4988, 0.3356, 0.0155], ["N", 0.6694, 0.6684, 0.015], ["N", 0.8353, 0.0074, 0.0144], ["N", 0.6644, 0.1665, 0.0148], ["N", 0.8328, 0.5006, 0.0132], ["N", 0.0021, 0.8345, 0.016], ["N", 0.9973, 0.3358, 0.0137], ["Ga", 0.1673, 0.666, 0.0577], ["Ga", 0.3323, 0.9998, 0.0583], ["Ga", 0.1674, 0.1684, 0.059], ["Ga", 0.3318, 0.5005, 0.0579], ["Ga", 0.5008, 0.8332, 0.0579], ["Ga", 0.4999, 0.3335, 0.0591], ["Ga", 0.6679, 0.6673, 0.0588], ["Ga", 0.8329, 0.0013, 0.0586], ["Ga", 0.6667, 0.1665, 0.0587], ["Ga", 0.8338, 0.5004, 0.0579], ["Ga", 0.0005, 0.8328, 0.0592], ["Ga", 0.9995, 0.3339, 0.0579], ["N", 0.0, 0.5, 0.0731], ["N", 0.1667, 0.8333, 0.0731], ["N", 0.0, 0.0, 0.0731], ["N", 0.1667, 0.3333, 0.0731], ["N", 0.3333, 0.6667, 0.0731], ["N", 0.3333, 0.1667, 0.0731], ["N", 0.5, 0.5, 0.0731], ["N", 0.6667, 0.8333, 0.0731], ["N", 0.5, 0.0, 0.0731], ["N", 0.6667, 0.3333, 0.0731], ["N", 0.8333, 0.6667, 0.0731], ["N", 0.8333, 0.1667, 0.0731], ["Ga", 0.0, 0.5, 0.1173], ["Ga", 0.1667, 0.8333, 0.1173], ["Ga", 0.0, 0.0, 0.1173], ["Ga", 0.1667, 0.3333, 0.1173], ["Ga", 0.3333, 0.6667, 0.1173], ["Ga", 0.3333, 0.1667, 0.1173], ["Ga", 0.5, 0.5, 0.1173], ["Ga", 0.6667, 0.8333, 0.1173], ["Ga", 0.5, 0.0, 0.1173], ["Ga", 0.6667, 0.3333, 0.1173], ["Ga", 0.8333, 0.6667, 0.1173], ["Ga", 0.8333, 0.1667, 0.1173], ["N", 0.1667, 0.6667, 0.1318], ["N", 0.3333, 1.0, 0.1318], ["N", 0.1667, 0.1667, 0.1318], ["N", 0.3333, 0.5, 0.1318], ["N", 0.5, 0.8333, 0.1318], ["N", 0.5, 0.3333, 0.1318], ["N", 0.6667, 0.6667, 0.1318], ["N", 0.8333, 1.0, 0.1318], ["N", 0.6667, 0.1667, 0.1318], ["N", 0.8333, 0.5, 0.1318], ["N", 0.0, 0.8333, 0.1318], ["N", 1.0, 0.3333, 0.1318], ["Ga", 0.1667, 0.6667, 0.176], ["Ga", 0.3333, 1.0, 0.176], ["Ga", 0.1667, 0.1667, 0.176], ["Ga", 0.3333, 0.5, 0.176], ["Ga", 0.5, 0.8333, 0.176], ["Ga", 0.5, 0.3333, 0.176], ["Ga", 0.6667, 0.6667, 0.176], ["Ga", 0.8333, 1.0, 0.176], ["Ga", 0.6667, 0.1667, 0.176], ["Ga", 0.8333, 0.5, 0.176], ["Ga", 0.0, 0.8333, 0.176], ["Ga", 1.0, 0.3333, 0.176], ["N", 0.0, 0.5, 0.1904], ["N", 0.1667, 0.8333, 0.1904], ["N", 0.0, 0.0, 0.1904], ["N", 0.1667, 0.3333, 0.1904], ["N", 0.3333, 0.6667, 0.1904], ["N", 0.3333, 0.1667, 0.1904], ["N", 0.5, 0.5, 0.1904], ["N", 0.6667, 0.8333, 0.1904], ["N", 0.5, 0.0, 0.1904], ["N", 0.6667, 0.3333, 0.1904], ["N", 0.8333, 0.6667, 0.1904], ["N", 0.8333, 0.1667, 0.1904], ["Ga", 0.0, 0.5, 0.2346], ["Ga", 0.1667, 0.8333, 0.2346], ["Ga", 0.0, 0.0, 0.2346], ["Ga", 0.1667, 0.3333, 0.2346], ["Ga", 0.3333, 0.6667, 0.2346], ["Ga", 0.3333, 0.1667, 0.2346], ["Ga", 0.5, 0.5, 0.2346], ["Ga", 0.6667, 0.8333, 0.2346], ["Ga", 0.5, 0.0, 0.2346], ["Ga", 0.6667, 0.3333, 0.2346], ["Ga", 0.8333, 0.6667, 0.2346], ["Ga", 0.8333, 0.1667, 0.2346], ["N", 0.1667, 0.6667, 0.2491], ["N", 0.3333, 1.0, 0.2491], ["N", 0.1667, 0.1667, 0.2491], ["N", 0.3333, 0.5, 0.2491], ["N", 0.5, 0.8333, 0.2491], ["N", 0.5, 0.3333, 0.2491], ["N", 0.6667, 0.6667, 0.2491], ["N", 0.8333, 1.0, 0.2491], ["N", 0.6667, 0.1667, 0.2491], ["N", 0.8333, 0.5, 0.2491], ["N", 0.0, 0.8333, 0.2491], ["N", 1.0, 0.3333, 0.2491], ["H", 0.3333, 1.0, 0.2721], ["H", 0.1667, 0.1667, 0.2721], ["H", 0.3333, 0.5, 0.2721], ["H", 0.5, 0.8333, 0.2721], ["H", 0.6667, 0.6667, 0.2721], ["H", 0.6667, 0.1667, 0.2721], ["H", 0.8333, 0.5, 0.2721], ["H", 0.0, 0.8333, 0.2721], ["H", 1.0, 0.3333, 0.2721], ["Zr", 0.7792, 0.2583, 0.8599], ["O", 0.7736, 0.1399, 0.8981], ["O", 0.6946, 0.8821, 0.7285], ["O", 0.4659, 0.4844, 0.6762], ["Zr", 0.7722, 0.5322, 0.8868], ["Zr", 0.557, 0.2819, 0.8184], ["O", 0.9692, 0.6683, 0.9089], ["O", 0.6194, 0.2987, 0.9602], ["Zr", 0.8625, 0.006, 0.8821], ["O", 0.2667, 0.322, 0.7309], ["O", 0.7204, 0.8266, 0.9587], ["O", 0.3641, 0.2372, 0.8359], ["O", 0.491, 0.0005, 0.7295], ["O", 0.23, 0.4528, 0.7832], ["Be", 0.8492, 0.6368, 0.8305], ["O", 0.8784, 0.1531, 0.8426], ["O", 0.531, 0.4262, 0.7931], ["O", 0.4244, 0.7155, 0.7374], ["O", 0.3295, 0.1243, 0.6739], ["Zr", 0.4088, 0.9319, 0.8563], ["O", 0.3226, 0.2959, 0.9074], ["O", 0.0389, 0.192, 0.9038], ["O", 0.0137, 0.073, 0.7931], ["O", 0.387, 0.7163, 0.9539], ["Zr", 0.0763, 0.5739, 0.8695], ["O", 0.1655, 0.5032, 0.7204], ["O", 0.7365, 0.6424, 0.8529], ["Zr", 0.7759, 0.4794, 0.7031], ["O", 0.5096, 0.0015, 0.6729], ["Zr", 0.5993, 0.7362, 0.7639], ["Zr", 0.3222, 0.8475, 0.9306], ["O", 0.2315, 0.7736, 0.8883], ["O", 0.4371, 0.4953, 0.8531], ["O", 0.233, 0.9503, 0.8479], ["O", 0.2637, 0.2367, 0.7849], ["O", 0.015, 0.9973, 0.6737], ["Zr", 0.0943, 0.6386, 0.723], ["O", 0.2159, 0.9897, 0.9143], ["O", 0.1411, 0.4715, 0.8994], ["O", 0.4986, 0.5096, 0.9605], ["O", 0.3299, 0.113, 0.7298], ["O", 0.7147, 0.4024, 0.8491], ["Zr", 0.4991, 0.3543, 0.9333], ["Zr", 0.9974, 0.3353, 0.6994], ["Be", 0.8839, 0.8498, 0.9471], ["O", 0.6858, 0.8725, 0.6738], ["O", 0.1631, 0.3219, 0.8398], ["Be", 0.9906, 0.6632, 0.9446], ["O", 0.0317, 0.999, 0.8572], ["O", 0.7239, 0.3116, 0.7928], ["O", 0.1206, 0.3078, 0.9574], ["O", 0.217, 0.6139, 0.8367], ["O", 0.8117, 0.1941, 0.9567], ["O", 0.9891, 0.9354, 0.7298], ["Zr", 0.1571, 0.9742, 0.7019], ["O", 0.1515, 0.933, 0.788], ["Zr", 0.9887, 0.3344, 0.9301], ["Zr", 0.5511, 0.6834, 0.9327], ["Zr", 0.523, 0.8586, 0.7025], ["O", 0.629, 0.5494, 0.9119], ["Zr", 0.9686, 0.795, 0.7669], ["O", 0.9914, 0.5049, 0.9551], ["O", 0.9658, 0.177, 0.7287], ["O", 0.9656, 0.494, 0.6789], ["O", 0.9429, 0.9114, 0.911], ["O", 0.1493, 0.8151, 0.6781], ["O", 0.0084, 0.9939, 0.9626], ["O", 0.4202, 0.6095, 0.8978], ["O", 0.1653, 0.3665, 0.675], ["Zr", 0.4358, 0.3229, 0.7521], ["Zr", 0.4978, 0.1506, 0.6996], ["O", 0.8802, 0.705, 0.959], ["Zr", 0.1057, 0.2533, 0.7652], ["Zr", 0.8657, 0.9933, 0.7029], ["Zr", 0.3477, 0.9734, 0.7648], ["O", 0.3654, 0.8705, 0.7999], ["O", 0.7885, 0.616, 0.6746], ["Zr", 0.1771, 0.0748, 0.8219], ["O", 0.6661, 0.3051, 0.6739], ["O", 0.8888, 0.6199, 0.7974], ["Zr", 0.6319, 0.1502, 0.9293], ["O", 0.478, 0.99, 0.9014], ["O", 0.9628, 0.2795, 0.7904], ["O", 0.5737, 0.1235, 0.8439], ["O", 0.6755, 0.8272, 0.8988], ["O", 0.156, 0.7897, 0.958], ["O", 0.5955, 0.334, 0.7262], ["O", 0.3251, 0.1989, 0.9595], ["Zr", 0.3586, 0.4213, 0.8122], ["O", 0.1179, 0.6251, 0.7694], ["O", 0.9065, 0.4172, 0.7339], ["Zr", 0.5798, 0.7062, 0.8609], ["Zr", 0.3578, 0.5121, 0.7078], ["O", 0.8003, 0.807, 0.781], ["Zr", 0.2899, 0.663, 0.7962], ["Zr", 0.0782, 0.8638, 0.8828], ["O", 0.7581, 0.8876, 0.844], ["Zr", 0.812, 0.9974, 0.8062], ["O", 0.8605, 0.1579, 0.6753], ["O", 0.1781, 0.8445, 0.7355], ["O", 0.5158, 0.5378, 0.74], ["Zr", 0.9117, 0.4388, 0.7836], ["O", 0.6399, 0.9204, 0.7848], ["O", 0.6104, 0.295, 0.9041], ["Be", 0.0109, 0.2981, 0.8273], ["O", 0.483, 0.0029, 0.9584], ["O", 0.4704, 0.6434, 0.8015], ["O", 0.9603, 0.4107, 0.8361], ["O", 0.4514, 0.1613, 0.7816], ["Zr", 0.2675, 0.4064, 0.8811], ["O", 0.8864, 0.4133, 0.8925], ["O", 0.9122, 0.6473, 0.7323], ["Zr", 0.1467, 0.1183, 0.9308], ["O", 0.9708, 0.6709, 0.854], ["O", 0.484, 0.811, 0.8502], ["O", 0.3758, 0.6883, 0.6777]]}, "definitions": "The barrier for holes is the channel's valence edge less the insulator's, and that for electrons is the insulator's conduction edge less the channel's. By our own rule, the glass's valence edge passes over one filled level for every 20 anions, which in oxides usually puts it 0.2 to 0.7 eV under the highest, and with nitrogen can put it further. Its conduction edge passes over up to as many empty levels that are spread over fewer than ten atoms.", "run_times": ["r²SCAN and HSE06 on the channel's crystal (4 atoms): 11 s on 16 vCPUs (Intel Xeon).", "melt, quench and vibrations of the glass with PET-MAD, 6 runs (104 atoms): 882 to 2,017 s each on 4 vCPUs (AMD EPYC, Intel Xeon).", "r²SCAN relaxation of the glass in the DFT code, 6 runs (104 atoms): 118 to 495 s each on 16 vCPUs (AMD EPYC, Intel Xeon).", "levels of the glass in the DFT code, once with HSE06 and twice with dielectric-dependent PBE0, 6 runs (104 atoms): 211 to 685 s each on 16 vCPUs (AMD EPYC, Intel Xeon).", "melt and quench of the insulator on the channel with PET-MAD, 10 runs (284 atoms): 765 to 1,782 s each on 16 vCPUs (AMD EPYC, Intel Xeon).", "r²SCAN relaxation of the stack in the DFT code, 10 runs (374 atoms): 392 to 800 s each on 16 vCPUs (AMD EPYC, Intel Xeon)."]}